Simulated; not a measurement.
{"formula": "Nd3CuSnS7", "space_group": "P6_3", "property": "infrared spectrum", "method": {"name": "r²SCAN, from the harmonic vibrations at Γ and the Born charges", "program": "our DFT code", "known_error": "In our tests of r²SCAN on 200 measured infrared and Raman lines of 41 crystals, half of the frequencies were within 1.6% and nine in ten within 7%, soft ones worst, but no intensity was compared with a measurement; none of those tests used our PAW files with 4f in the core."}, "notes": ["By symmetry, the optical modes are 12E2, seen in Raman spectra alone; 11A + 11E1, seen in both Raman and infrared spectra; and 12B, seen in neither.", "Only a few kinds of bond are examined in naming a mode's motion, so it may also stretch others.", "The lines are at their harmonic, transverse frequencies. Stability away from Γ wasn't calculated. Intensities are areas, averaged over directions and for a mole of the formula as it's written. A relative one has the largest as 100, and is null where symmetry forbids the line. Brackets give the direction of the field that is absorbed. Only the main shares of the kinetic energy are given.", "The values leave out spin–orbit coupling.", "The remaining notes are on the crystal's structure and ground state.", "Nd is calculated as trivalent, with its 4f electrons held in the core, so their moment and levels are left out. Its PAW file is pslibrary's, regenerated with an added f projector that was set by agreement with VASP.", "r²SCAN puts Cu's and Ag's filled d levels too high, so such a compound's gap is typically 0.6 to 1.1 eV too narrow, and can close.", "The ground state's values with spin–orbit coupling are our DFT code's without it, plus the changes that VASP finds in r²SCAN, since our DFT code can't add it with our PAW files that hold 4f electrons in the core."], "values": {"infrared_active_lines": 22, "strongest_line_cm-1": 225, "its_intensity_km_per_mol": 1557, "total_intensity_km_per_mol": 4827, "highest_polar_longitudinal_frequency_cm-1": 394, "lines": [{"frequency_cm-1": 44, "symmetry": "A (∥ c)", "relative_intensity": 0, "raman_active": true, "kinetic_energy": "Nd 84%"}, {"frequency_cm-1": 66, "symmetry": "B", "relative_intensity": null, "raman_active": false, "kinetic_energy": "Cu 95%"}, {"frequency_cm-1": 72, "symmetry": "E2", "relative_intensity": null, "raman_active": true, "kinetic_energy": "Nd 51%, Sn 28%, S 18%"}, {"frequency_cm-1": 73, "symmetry": "A (∥ c)", "relative_intensity": 3, "raman_active": true, "kinetic_energy": "Cu 81%"}, {"frequency_cm-1": 75, "symmetry": "E1 (⊥ c)", "relative_intensity": 0, "raman_active": true, "kinetic_energy": "Nd 73%, Sn 16%"}, {"frequency_cm-1": 79, "symmetry": "E2", "relative_intensity": null, "raman_active": true, "kinetic_energy": "Nd 62%, Sn 25%"}, {"frequency_cm-1": 81, "symmetry": "B", "relative_intensity": null, "raman_active": false, "kinetic_energy": "Nd 71%, Sn 16%"}, {"frequency_cm-1": 84, "symmetry": "B", "relative_intensity": null, "raman_active": false, "kinetic_energy": "Nd 73%, Sn 17%"}, {"frequency_cm-1": 89, "symmetry": "E1 (⊥ c)", "relative_intensity": 1, "raman_active": true, "kinetic_energy": "Sn 43%, Nd 34%, S 18%"}, {"frequency_cm-1": 96, "symmetry": "E2", "relative_intensity": null, "raman_active": true, "kinetic_energy": "Nd 79%"}, {"frequency_cm-1": 104, "symmetry": "E2", "relative_intensity": null, "raman_active": true, "kinetic_energy": "Nd 50%, S 25%, Cu 20%"}, {"frequency_cm-1": 107, "symmetry": "E1 (⊥ c)", "relative_intensity": 5, "raman_active": true, "kinetic_energy": "Nd 60%, Cu 25%"}, {"frequency_cm-1": 115, "symmetry": "E2", "relative_intensity": null, "raman_active": true, "kinetic_energy": "Cu 40%, S 28%, Nd 28%"}, {"frequency_cm-1": 118, "symmetry": "A (∥ c)", "relative_intensity": 2, "raman_active": true, "kinetic_energy": "Sn 48%, Nd 27%, S 25%"}, {"frequency_cm-1": 122, "symmetry": "E1 (⊥ c)", "relative_intensity": 13, "raman_active": true, "kinetic_energy": "Nd 49%, S 26%, Cu 24%"}, {"frequency_cm-1": 133, "symmetry": "B", "relative_intensity": null, "raman_active": false, "kinetic_energy": "Nd 85%"}, {"frequency_cm-1": 144, "symmetry": "B", "relative_intensity": null, "raman_active": false, "kinetic_energy": "Nd 56%, Sn 30%"}, {"frequency_cm-1": 156, "symmetry": "A (∥ c)", "relative_intensity": 10, "raman_active": true, "kinetic_energy": "Nd 86%"}, {"frequency_cm-1": 175, "symmetry": "E1 (⊥ c)", "relative_intensity": 3, "raman_active": true, "kinetic_energy": "S 84%"}, {"frequency_cm-1": 177, "symmetry": "A (∥ c)", "relative_intensity": 24, "raman_active": true, "kinetic_energy": "S 71%, Nd 20%"}, {"frequency_cm-1": 179, "symmetry": "B", "relative_intensity": null, "raman_active": false, "kinetic_energy": "S 96%"}, {"frequency_cm-1": 182, "symmetry": "E2", "relative_intensity": null, "raman_active": true, "kinetic_energy": "S 84%"}, {"frequency_cm-1": 185, "symmetry": "A (∥ c)", "relative_intensity": 16, "raman_active": true, "kinetic_energy": "S 85%"}, {"frequency_cm-1": 195, "symmetry": "E1 (⊥ c)", "relative_intensity": 24, "raman_active": true, "kinetic_energy": "S 92%"}, {"frequency_cm-1": 203, "symmetry": "E2", "relative_intensity": null, "raman_active": true, "kinetic_energy": "S 97%"}, {"frequency_cm-1": 206, "symmetry": "E1 (⊥ c)", "relative_intensity": 32, "raman_active": true, "kinetic_energy": "S 91%"}, {"frequency_cm-1": 212, "symmetry": "E2", "relative_intensity": null, "raman_active": true, "kinetic_energy": "S 92%"}, {"frequency_cm-1": 214, "symmetry": "A (∥ c)", "relative_intensity": 19, "raman_active": true, "kinetic_energy": "S 87%"}, {"frequency_cm-1": 214, "symmetry": "B", "relative_intensity": null, "raman_active": false, "kinetic_energy": "S 93%"}, {"frequency_cm-1": 225, "symmetry": "E1 (⊥ c)", "relative_intensity": 100, "raman_active": true, "kinetic_energy": "S 87%"}, {"frequency_cm-1": 230, "symmetry": "E2", "relative_intensity": null, "raman_active": true, "kinetic_energy": "S 91%"}, {"frequency_cm-1": 240, "symmetry": "B", "relative_intensity": null, "raman_active": false, "kinetic_energy": "S 96%"}, {"frequency_cm-1": 248, "symmetry": "A (∥ c)", "relative_intensity": 0, "raman_active": true, "kinetic_energy": "S 91%"}, {"frequency_cm-1": 266, "symmetry": "B", "relative_intensity": null, "raman_active": false, "kinetic_energy": "S 95%"}, {"frequency_cm-1": 275, "symmetry": "E2", "relative_intensity": null, "raman_active": true, "kinetic_energy": "S 90%"}, {"frequency_cm-1": 287, "symmetry": "E1 (⊥ c)", "relative_intensity": 21, "raman_active": true, "kinetic_energy": "S 96%"}, {"frequency_cm-1": 297, "symmetry": "B", "relative_intensity": null, "raman_active": false, "kinetic_energy": "S 99%", "motion": "stretches Cu–S"}, {"frequency_cm-1": 304, "symmetry": "A (∥ c)", "relative_intensity": 4, "raman_active": true, "kinetic_energy": "S 99%", "motion": "stretches Cu–S"}, {"frequency_cm-1": 311, "symmetry": "E1 (⊥ c)", "relative_intensity": 2, "raman_active": true, "kinetic_energy": "S 74%, Cu 25%", "motion": "stretches Cu–S"}, {"frequency_cm-1": 312, "symmetry": "E2", "relative_intensity": null, "raman_active": true, "kinetic_energy": "S 77%, Cu 22%", "motion": "stretches Cu–S"}, {"frequency_cm-1": 345, "symmetry": "A (∥ c)", "relative_intensity": 1, "raman_active": true, "kinetic_energy": "S 100%", "motion": "stretches Sn–S"}, {"frequency_cm-1": 348, "symmetry": "B", "relative_intensity": null, "raman_active": false, "kinetic_energy": "S 99%", "motion": "stretches Sn–S"}, {"frequency_cm-1": 350, "symmetry": "E1 (⊥ c)", "relative_intensity": 18, "raman_active": true, "kinetic_energy": "S 83%, Sn 17%", "motion": "stretches Sn–S"}, {"frequency_cm-1": 358, "symmetry": "E2", "relative_intensity": null, "raman_active": true, "kinetic_energy": "S 80%, Sn 18%", "motion": "stretches Sn–S"}, {"frequency_cm-1": 383, "symmetry": "B", "relative_intensity": null, "raman_active": false, "kinetic_energy": "S 81%, Sn 19%", "motion": "stretches Sn–S"}, {"frequency_cm-1": 384, "symmetry": "A (∥ c)", "relative_intensity": 13, "raman_active": true, "kinetic_energy": "S 81%, Sn 19%", "motion": "stretches Sn–S"}]}, "structure": {"cell": {"a": 10.079, "c": 6.232}, "sites": [["Nd", "6c", 0.144, 0.3589, 0], ["Cu", "2a", 0, 0, 0.0827], ["Sn", "2b", "1/3", "2/3", 0.4294], ["S", "2b", "1/3", "2/3", 0.8096], ["S", "6c", 0.0875, 0.568, 0.26], ["S", "6c", 0.1054, 0.2545, 0.5607]], "relaxed_in": "r²SCAN", "starting_structure": "a calculated one from the Materials Project"}, "ground_state": {"method": "r²SCAN", "program": "our DFT code", "energy_above_hull_meV_per_atom": 0, "magnetic_order_without_4f_moments": "none"}, "notes_on_the_results": {"notes": ["The Born charges, as means over directions and each element's atoms, are 4.16 for Nd, 0.21 for Cu, 3.29 for Sn and −2.28 for S. A line's dipole needn't follow from the mean Born charges, since their principal values run from 3.43 to 5.17 for Nd and from −3.00 to −1.59 for S."]}, "run_times": {"this_property": ["Our DFT code, r²SCAN DFPT Γ-point phonons, permittivity and Born charges with their ground state (24 atoms, 45 k-points, 96-point k-mesh for the field's response in a reduced basis): 21 min on 16 vCPUs (AMD EPYC)."]}}